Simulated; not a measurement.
{"formula": "Mg12PdIn3", "space_group": "P4/mmm", "property": "plasma frequency and Fermi velocity", "method": {"name": "r²SCAN", "program": "The DFT code and BoltzTraP2 26.3.1", "known_error": "In our tests on 28 metals, its plasma frequencies missed the measured ones by 13% in the median and were mostly too high, most of all in the magnets Fe and FeSn, at 1.7 and 2.6 times the measured."}, "notes": ["BoltzTraP2 interpolated the bands from 1080 irreducible k-points. The sums over the Fermi surface are at 300 K, without spin–orbit coupling. The plasma frequency is Drude's, unscreened. All electrons are taken to have one mean free path λ, which isn't calculated. Correlations that make electrons heavier are left out."], "structure": {"cell": {"a": 4.423, "c": 17.302}, "sites": [["Mg", "1a", 0, 0, 0], ["Mg", "1b", 0, 0, 0.5], ["Mg", "2g", 0, 0, 0.2398], ["Mg", "4i", 0, 0.5, 0.1102], ["Mg", "4i", 0, 0.5, 0.3698], ["Pd", "1c", 0.5, 0.5, 0], ["In", "1d", 0.5, 0.5, 0.5], ["In", "2h", 0.5, 0.5, 0.2404]], "relaxed_in": "r²SCAN", "starting_structure": "a calculated one from the Alexandria database"}, "values": {"plasma_frequency_eV": 6.28, "rms_fermi_velocity_1e5_m_per_s": 9.29, "resistivity_times_mean_free_path_1e-16_ohm_m2": 12.1, "lowest_plasma_frequency_eV": 5.79, "highest_plasma_frequency_eV": 6.5, "resistivity_times_mean_free_path_along_best_axis_1e-16_ohm_m2": 11.3, "resistivity_times_mean_free_path_along_worst_axis_1e-16_ohm_m2": 14.0}, "ground_state": {"method": "r²SCAN", "program": "dft", "energy_above_hull_meV_per_atom": 29, "magnetic_order": "none"}, "notes_on_the_results": {"notes": ["The plasma frequency is 6.50 eV in the ab plane and 5.79 along c, with a root mean square of 6.28. On their own k-mesh, these sums have 0.37 states per eV and atom at the Fermi level.", "The resistivity times λ is 11.3 × 10⁻¹⁶ Ω m² in the ab plane and 14.0 along c, with a harmonic mean of 12.1."]}, "run_times": {"this_property": ["r²SCAN single point with band energies, 9 runs (16 atoms, 243 k-points): from 13 s (bands at 84 k-points) to 54 s (bands at 1,080 k-points) on 16 vCPUs (AMD EPYC), summing to 4.2 min.", "BoltzTraP2, band interpolation and Boltzmann transport, 5 runs (16 atoms): from 12 s (14 bands, 40 irreducible k-points) to 23 s (14 bands, 1,080 irreducible k-points) on 4 vCPUs (Intel Xeon), summing to 83 s.", "Together these used 73 vCPU-minutes."]}}